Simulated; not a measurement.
{"formula": "CoNi", "space_group": "P4/nmm", "property": "magnetocrystalline anisotropy and orbital moments", "method": {"name": "r²SCAN with spin–orbit coupling, in the projected form, by second variation, summed by tetrahedra", "program": "dft", "known_error": "On 20 ferromagnetic metals in our tests, given their measured structures and orders, it had the measured easy direction for 16 and the anisotropy constant within a factor of two for 10, but another order can reverse its sign. r²SCAN has no unique form for spins that can tilt. On 60 random magnets with small cells, in the DFT code but with smearing, older PAW data and coarser k-meshes, the spin–orbit part in its multicollinear form, which we trust less, differed from the projected form's by a median of 21%, and had the other sign for 6. In the projected form, second variation came within 10% of self-consistent runs for 56 of the 58 of those that had both."}, "notes": ["The anisotropy is for 0 K, and includes the dipolar energy. We haven't tested the orbital moments against measurements.", "The remaining notes are on the crystal's structure and ground state.", "r²SCAN puts the magnetic metals Cr, Fe and Co too low in energy beside many of their compounds, so one that has been made can seem unstable, most of all where that element is among its competing phases.", "r²SCAN can give a metal moments that are too large, or that the real one lacks, and can choose the wrong order."], "values": {"anisotropy_constant_MJ_per_m3": -0.43, "anisotropy_energy_meV_per_magnetic_atom": -0.028, "easy_plane_at_right_angles_to": "c", "direction_is_clear_of_the_k_point_error": true, "field_that_turns_it_out_of_the_plane_T": 0.76, "spin_magnetisation_T": 1.42, "orbital_moments_μB": {"spins along c": {"Co": 0.078, "Ni": 0.049}, "spins along a": {"Co": 0.077, "Ni": 0.047}}}, "measured": ["Measured on Co0.5Ni0.5 (alloy, Fm-3m): magnetic anisotropy constant -0.0108 MJ/m³ (293 K, K1; composition in %).", "Measured on NiCo (Fm-3m): saturation moment per atom 1.2 μB (extrapolated to 0 K and infinite field, magnetic induction).", "Measured on Co0.5Ni0.5 (alloy, fcc, Fm-3m): saturation moment per atom 1.173 μB (298 K)."], "structure": {"origin_choice": 2, "cell": {"a": 2.47, "c": 6.959}, "sites": [["Co", "2c", 0.25, 0.25, 0.1241], ["Ni", "2c", 0.25, 0.25, 0.6264]], "relaxed_in": "r²SCAN", "starting_structure": "a calculated one from the Alexandria database"}, "ground_state": {"method": "r²SCAN", "program": "dft", "energy_above_hull_meV_per_atom": 27, "magnetic_order": "ferromagnetic"}, "notes_on_the_results": {"notes": ["Spin–orbit coupling is added to the collinear state by second variation. In r²SCAN the spin moments within atomic spheres are Co 1.98, Ni 0.78 μB. The magnetic atoms are taken to be those of Co and Ni.", "The spins lie in the plane at right angles to c. Along c they cost 0.0284 meV per magnetic atom more, so K = −0.43 MJ/m³, to within about 0.05 from the k-points and how they are summed.", "In meV per magnetic atom, the energy along a less that along c is made of −0.0175 from spin–orbit coupling in second variation with smearing, −0.0028 from removing the smearing and −0.0081 from the dipolar fields between the atoms (without a sample's shape). Half the change in each element's spin–orbit energy is Co +0.0225, Ni −0.0397. That splits what two elements cause together equally between them, and would add up to the first part if second order were exact.", "Orbital moments are means over a site's atoms, projected on orthogonalised (Löwdin) atomic orbitals, in second variation, and positive where parallel to the atom's spin.", "As a magnet it has no easy axis, and so no magnetic hardness.", "The dipolar part is summed over the spin density of the run without spin–orbit coupling. It leaves out each atom's field on itself, taking an atom to be all the points that lie nearest to it.", "In its projected form, r²SCAN sees the spin density only along the direction that is being tested, so a tilt of the spins away from that direction has no exchange field.", "The finest k-mesh has 26,244 points. The directions' energies are summed on it by tetrahedra, which have no smearing but converge more slowly with the k-mesh. The density, the spin and orbital moments and the elements' shares have a Gaussian smearing of 0.1 eV. The PAW data and the cutoff, of 561 eV, are the defaults of the DFT code.", "The remaining notes are on the crystal's structure and ground state.", "The crystal lies 27 meV per atom above another structure of this formula, one from our own calculations in space group Pmma."]}, "run_times": {"this_property": ["r²SCAN single point (4 atoms, 972 k-points, spin-polarised): 20 s on 4 vCPUs (Intel Xeon).", "NumPy and SciPy, dipolar sum over the spin density: 3 s on 4 vCPUs (Intel Xeon).", "r²SCAN single point with force-theorem magnetic anisotropy, continued from the converged state, 2 runs (4 atoms, 972 k-points, spin-polarised): 2.0 min (7,776-point k-mesh for the non-self-consistent bands) and 3.8 min (26,244-point k-mesh for the non-self-consistent bands) on 4 vCPUs (Intel Xeon).", "Together these used 25 vCPU-minutes."]}}